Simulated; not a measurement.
{"formula": "Co21In2B6", "space_group": "Fm-3m", "property": "magnetocrystalline anisotropy and orbital moments", "method": {"name": "r²SCAN with spin–orbit coupling, by second variation with a local stand-in for r²SCAN's exchange–correlation kernel in the spins' response", "program": "dft", "known_error": "We haven't tested its orbital moments against measurements."}, "notes": ["Orbital moments are means over a site's atoms, within atomic spheres, in second variation, and positive where parallel to the atom's spin.", "The finest k-mesh has 125 points, with 162 empty bands and a smearing of 0.1 eV.", "An element's sites are numbered as they come in the structure.", "The remaining notes are on the crystal's structure and ground state.", "r²SCAN puts the magnetic metals Cr, Fe and Co too low in energy beside many of their compounds, so one that has been made can seem unstable, most of all where that element is among its competing phases.", "r²SCAN can give a metal moments that are too large, or that the real one lacks, and can choose the wrong order."], "values": {"anisotropy_constant_MJ_per_m3": null, "spin_magnetisation_T": 1.14, "orbital_moments_μB": {"spins along a": {"Co1": 0.089, "Co2": 0.062, "Co3": 0.066}}}, "structure": {"cell": {"a": 10.538}, "sites": [["Co", "4a", 0, 0, 0], ["Co", "32f", 0.3877, 0.3877, 0.3877], ["Co", "48h", 0, 0.1707, 0.1707], ["In", "8c", 0.25, 0.25, 0.25], ["B", "24e", 0.2699, 0, 0]], "relaxed_in": "r²SCAN", "starting_structure": "a calculated one from the Materials Project"}, "ground_state": {"method": "r²SCAN", "program": "dft", "energy_above_hull_meV_per_atom": 60, "magnetic_order": "ferromagnetic"}, "notes_on_the_results": {"notes": ["Spin–orbit coupling is added to the collinear state by second variation. In r²SCAN the spin moments within atomic spheres are Co1 2.12, Co2 1.18, Co3 1.61, In −0.05, B −0.11 μB.", "The crystal and its order are cubic, so to second order in the coupling no direction is favoured. The fourth-order constant that is left isn't calculated. In a metal it is usually some hundredths of a MJ/m³, but can be much more where an atom has a large orbital moment."]}, "run_times": {"this_property": ["r²SCAN single point with force-theorem magnetic anisotropy (29 atoms, 5×5×5 k-mesh, spin-polarised): 73 s on 16 vCPUs (AMD EPYC)."]}}